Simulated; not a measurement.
{"formula": "Ti3NbN", "space_group": "Pm-3m", "property": "optical response and colour of a metal", "method": {"name": "r²SCAN", "program": "dft", "known_error": "In our tests on 21 metals, its reflectance near 633 nm missed the measured one by 4 percentage points in the median, but by 19 to 28 in copper, TiN and AuAl₂, and in an earlier test by 38 in VN."}, "notes": ["The spectrum is that of independent particles, without local fields or spin–orbit coupling. The free electrons' damping isn't calculated, but taken as 0.1 eV. The transitions between bands are smeared by 0.1 eV, and their lifetimes, which would smooth peaks and dips, are left out.", "A reflectance is a flat surface's at normal incidence, and the colour is that of its mirror reflection in daylight. They and ε are means over polarisations. The film is free-standing and has that mean ε, and the sunlight is AM1.5G. The sphere is far smaller than the wavelength, and a value for a range is a mean over photon energy. The dip is the lowest clear local minimum from 390 to 750 nm, and its place is only rough.", "The lowest plasmon is taken as the first energy at which ε₁ rises through zero with an ε₂ under 2, or under 5 if that zero is sharp. The strongest peak of energy loss can lie far higher. Over 8 eV ε₁ often grazes zero, so the plasmon can be many eV wide, and another zero could have counted. Its energy hasn't been tested against measurement."], "values": {"unscreened_plasma_energy_of_free_electrons_eV": 4.43, "lowest_plasmon_eV": 11.82, "interband_onset_eV": null, "reflectance_percent": {"450 nm": 56, "550 nm": 55, "633 nm": 54, "650 nm": 55}, "permittivity_at_633_nm": {"ε1": 1.7, "ε2": 23}, "dip_in_reflectance": {"wavelength_nm": 490, "reflectance_percent": 53}, "interband_ε2": {"0.5 eV": 23, "0.75 eV": 43, "1 eV": 41, "1.25 eV": 48, "1.5 eV": 30, "2 eV": 22, "3 eV": 19, "5 eV": 7.3}, "colour_CIELAB": {"L*": 79, "a*": 0, "b*": 0, "C*": 0}, "sunlight_absorbed_by_an_opaque_piece_percent": 40, "daylight_through_a_10_nm_film_percent": 19, "absorption_of_a_small_sphere_in_water_um2_per_um3": {"400 to 700 nm": 12, "700 to 1350 nm": 4.1}, "mean_interband_ε2_from_800_to_2500_nm": 40}, "structure": {"cell": {"a": 4.168}, "sites": [["Ti", "3c", 0, 0.5, 0.5], ["Nb", "1a", 0, 0, 0], ["N", "1b", 0.5, 0.5, 0.5]], "relaxed_in": "r²SCAN", "starting_structure": "a calculated one from the Open Quantum Materials Database"}, "ground_state": {"method": "r²SCAN", "program": "dft", "energy_above_hull_meV_per_atom": 67, "magnetic_order": "none"}, "notes_on_the_results": {"notes": ["The mean ε₁ first rises through zero at 0.58 eV, but with an ε₂ of 39 that is too damped to count as a plasmon. The lowest zero that is sharp, or has little loss, is the plasmon at 11.82 eV.", "Up to 8 eV, the mean ε₂ of the transitions between bands has local peaks of 49 at 1.2 eV and 6.8 at 6.6 eV. It is already over 1 at 0.3 eV, the lowest energy that is looked at, so no onset is given. A clear window, in which it stays under 1 just above the plasmon, is looked for only where the plasmon lies under 5 eV.", "The absorption of a small sphere of it in water has no strong, clear peak between 0.5 and 5 eV, but rises to 66 μm² per μm³ by 5 eV. The sphere's plasmon needs ε₁ near −3.5 and a small ε₂."]}, "run_times": {"this_property": ["r²SCAN single point with independent-particle optics (5 atoms, 864 k-points, 71 bands, k·p interpolation between the k-points): 28 s on 4 vCPUs (AMD EPYC)."]}}